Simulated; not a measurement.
{"formula": "Cs2PbCdF6", "space_group": "Fm-3m", "property": "spin–orbit splittings at the band edges", "method": {"name": "r²SCAN with spin–orbit coupling", "program": "dft", "known_error": "In our tests on 11 semiconductors with no atom heavier than tellurium, r²SCAN's split-off energies were typically 5% under the measured ones (in Carrier and Wei, arXiv:cond-mat/0403409), while its gaps are usually too narrow, and its spin splittings have had only one test against measurement (Sakano et al., arXiv:1205.3005)."}, "notes": ["The bands, and so the gap, were made self-consistent with spin–orbit coupling, with no atom moved.", "The crystal has an inversion, which with time reversal keeps every level twofold, so no band's spins are split.", "The remaining notes are on the crystal's structure and ground state.", "Without spin–orbit coupling, the gap in r²SCAN of a halide of Tl or Pb is typically about 10% too narrow.", "With spin–orbit coupling a gap in r²SCAN is usually too narrow, so it needn't be nearer the real one than the gap without."], "structure": {"cell": {"a": 9.299}, "sites": [["Cs", "8c", 0.25, 0.25, 0.25], ["Pb", "4a", 0, 0, 0], ["Cd", "4b", 0.5, 0.5, 0.5], ["F", "24e", 0.2604, 0, 0]], "relaxed_in": "r²SCAN", "starting_structure": "a calculated one from the Alexandria database"}, "values": {"r²SCAN_gap_without_the_coupling_eV": 4.32, "r²SCAN_gap_with_the_coupling_eV": 4.04, "valence_top_at": "X", "conduction_bottom_at": "L", "valence_spin_splitting_meV": 0, "valence_spin_splitting_coefficient_α_eV_Å": 0, "conduction_spin_splitting_meV": 0, "conduction_spin_splitting_coefficient_α_eV_Å": 0}, "ground_state": {"method": "r²SCAN", "program": "dft", "energy_above_hull_meV_per_atom": 1, "magnetic_order": "none"}, "notes_on_the_results": {"notes": ["Without the coupling, neither edge is a threefold level that lies clear of the other bands, so no split-off energy is given."]}, "run_times": {"this_property": ["r²SCAN+SOC single point with band energies (10 atoms, 4×4×4 k-mesh, with a search for the band edges over many further k-points): 7 s on 16 vCPUs (AMD EPYC)."]}}